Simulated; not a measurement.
{"formula": "SrSnGeO5", "space_group": "C2/c", "property": "band gap under pressure", "method": {"name": "r²SCAN, from cells of slightly less and more volume with the shape and atoms relaxed, at 0 K", "program": "dft", "known_error": "In our tests of r²SCAN on nine mostly stiff crystals without moments, the gap's dE/d ln V was on average 1.0 eV from the measured one and its dE/dP 7 meV per GPa, though a soft crystal's error per GPa can be many times that."}, "notes": ["The slopes leave out spin–orbit coupling, which can change them.", "The remaining notes are on the crystal's structure and ground state.", "The gap in r²SCAN is typically 20 to 30% too narrow, by our tests."], "caution": "Some of these results are doubtful; see the notes after them.", "values": {"gap_slope_with_pressure_meV_per_GPa": 70.3, "gap_slope_with_log_volume_eV": -7.89, "least_direct_gap_slope_with_log_volume_eV": -7.78, "hydrostatic_bulk_modulus_GPa": 112}, "structure": {"cell": {"a": 6.917, "b": 9.322, "c": 7.32, "beta": 113.36}, "sites": [["Sr", "4e", 0, 0.3351, 0.25], ["Sn", "4a", 0, 0, 0], ["Ge", "4e", 0, 0.6856, 0.25], ["O", "4e", 0, 0.0766, 0.25], ["O", "8f", 0.1045, 0.2074, 0.6125], ["O", "8f", 0.1844, 0.4318, 0.9203]], "relaxed_in": "r²SCAN", "starting_structure": "a calculated one from the Alexandria database"}, "ground_state": {"method": "r²SCAN", "program": "dft", "energy_above_hull_meV_per_atom": 0, "band_gap_eV": 3.28, "band_gap_with_spin_orbit_eV": 3.28, "magnetic_order": "none"}, "notes_on_the_results": {"notes": ["With 2% less and more volume (steps of 0.02 in ln V), and the shape and atoms relaxed, the pressure changes by +2.34 and −2.15 GPa, which is a bulk modulus of 112 GPa. Each 1% of volume changes a by 0.51%, b by 0.19% and c by 0.42%, and the angles too.", "The r²SCAN gap changes by +156 meV when squeezed and by −160 meV when stretched, so dE/d ln V is −7.89 eV and dE/dP is 70.3 meV per GPa.", "The least direct gap changes by +155 meV when squeezed and by −156 meV when stretched, so its dE/d ln V is −7.78 eV and its dE/dP is 69.3 meV per GPa.", "In this method a strain lowers the structure's energy, so it is mechanically unstable, and these results are for it with its symmetry kept."]}, "run_times": {"this_property": ["r²SCAN relaxation in a fixed cell, 7 runs (16 atoms, 175 k-points): from 13 s (2 steps) to 25 s (5 steps) on 16 vCPUs (AMD EPYC), summing to 2.2 min.", "r²SCAN single point with band energies, 3 runs (16 atoms, 45 k-points): from 8 s to 10 s (both of those: bands at 59 k-points) on 16 vCPUs (AMD EPYC), summing to 27 s.", "Together these used 42 vCPU-minutes."]}}